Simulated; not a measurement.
{"formula": "Pd4SnSe8", "space_group": "F-43m", "property": "relaxed structure and formation energy", "method": {"name": "r²SCAN", "program": "dft", "known_error": "On compounds other than oxides and halides in our tests, it missed measured formation enthalpies by 0.06 eV per atom and volumes by 1.6% on average. Its competing phases and elements may have used any of our builds. Put on one zero, their energies agreed within 0.13 meV per atom in nine of ten, but about one magnetic run in fifty ended in another state."}, "notes": ["A learned potential took the relaxation's first steps, and DFT finished it. No distortion of lower symmetry was looked for, except any that an order of spins or orbitals brings, so the crystal may be unstable against one.", "The values with spin–orbit coupling rest on a further run, with no atom moved. All the others leave it out.", "The hull is built from a list of measured and predicted phases of these elements, in the same method. Most of those were relaxed by a learned potential and then loosely by DFT, which in a few left the potential's cell as it was.", "In our tests the cohesive energies of 22 transition metals missed by 0.4 eV per atom on average, and a compound carries its elements' errors in proportion.", "The states at the Fermi level are averaged over about 0.1 eV.", "A label such as Se1 counts that element's sites, in the structure's order.", "The formation energy is relative to fcc Pd (ferromagnetic in r²SCAN, unlike the real metal; the moments lower that metal by about 10 meV per Pd atom), grey Sn and trigonal Se.", "Our list of phases has no other structure of this formula, so none was compared."], "structure": {"cell": {"a": 10.765}, "sites": [["Pd", "16e", 0.3813, 0.3813, 0.3813], ["Sn", "4a", 0, 0, 0], ["Se", "16e", 0.1419, 0.1419, 0.1419], ["Se", "16e", 0.6148, 0.6148, 0.6148]], "relaxed_in": "r²SCAN", "before_relaxation": {"source": "a calculated one from the Alexandria database", "space_group": "F-43m", "cell": {"a": 10.902}, "sites": [["Pd", "16e", 0.3804, 0.3804, 0.3804], ["Sn", "4a", 0, 0, 0], ["Se", "16e", 0.1434, 0.1434, 0.1434], ["Se", "16e", 0.6128, 0.6128, 0.6128]]}}, "values": {"formation_energy_eV_per_atom": -0.267, "energy_above_hull_meV_per_atom": 102, "cohesive_energy_eV_per_atom": 3.33, "band_gap_eV": 0.0, "states_at_fermi_level_per_eV_per_atom": 0.75, "unenhanced_sommerfeld_coefficient_mJ_per_K2_per_mol_of_atoms": 1.78, "density_g_per_cm3": 6.26, "volume_Å3_per_atom": 23.99, "magnetic_order": "none", "formation_energy_with_spin_orbit_eV_per_atom": -0.265, "band_gap_with_spin_orbit_eV": 0.0, "states_at_fermi_level_with_spin_orbit_per_eV_per_atom": 0.76, "dimensions_of_bonding": 3, "is_polar": false, "nearest_neighbours_Å": {"Pd–Se": 2.51, "Sn–Se": 2.65}, "neighbours": {"Pd": "6 Se (3 at 2.51 and 3 at 2.60 Å) [PdSe₆ octahedron, angles 78 to 97°]", "Sn": "4 Se at 2.65 Å [SnSe₄ tetrahedron]", "Se1": "3 Pd at 2.60 Å and 1 Sn at 2.65 Å", "Se2": "3 Pd at 2.51 Å"}, "shortest_distances_of_other_pairs_Å": {"Pd–Pd": 3.61}, "lowest_mixture_of_other_formulas": [{"formula": "PdSe2", "space_group": "Pbca", "share_of_atoms": 0.462, "formation_energy_eV_per_atom": -0.325, "structure_is_from": "the Materials Project"}, {"formula": "PdSe", "space_group": "P4_2/m", "share_of_atoms": 0.308, "formation_energy_eV_per_atom": -0.389, "structure_is_from": "the Materials Project"}, {"formula": "SnSe2", "space_group": "P-3m1", "share_of_atoms": 0.231, "formation_energy_eV_per_atom": -0.426, "structure_is_from": "the Materials Project"}], "energy_above_that_mixture_meV_per_atom": 102}, "notes_on_the_results": {"notes": ["Through its 6 Se, Pd shares edges with 6 Pd, and corners with 3 Sn. Through its 4 Se, Sn shares corners with 12 Pd.", "No lower state came from starting with parallel or opposed spins."]}, "run_times": {"relaxation_and_ground_state": ["The learned potential PET-MAD, first guess at the structure, which DFT may not use (13 atoms): 7 s on 4 vCPUs (AMD EPYC).", "r²SCAN single point, 7 runs (13 atoms): from 14 s (5×5×5 k-mesh, spin-polarised, light settings) to 24 s (7×7×7 k-mesh) on 4 vCPUs (Intel Xeon), summing to 2.1 min.", "r²SCAN single point, 4 runs (spin-polarised, light settings): from 11 s (13 atoms, 5×5×5 k-mesh) to 29 s (26 atoms, 64 k-points) on 16 vCPUs (Intel Xeon), summing to 84 s.", "r²SCAN relaxation (13 atoms, 5×5×5 k-mesh, 6 steps): 28 s on 4 vCPUs (Intel Xeon).", "r²SCAN single point with band energies (13 atoms, 5×5×5 k-mesh, bands at 47 k-points): 50 s on 4 vCPUs (Intel Xeon).", "r²SCAN single point with density of states (13 atoms, 4×4×4 k-mesh, 8×8×8 k-mesh for the density of states): 25 s on 4 vCPUs (Intel Xeon).", "r²SCAN+SOC single point with density of states (13 atoms, 4×4×4 k-mesh, 8×8×8 k-mesh for the density of states): 21 s on 16 vCPUs (Intel Xeon).", "Together these used 44 vCPU-minutes."]}}